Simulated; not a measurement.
{"formula": "CoF2", "space_group": "Fm-3m", "property": "infrared spectrum", "method": {"name": "r²SCAN+U (U = 2.3 eV on Co), from the harmonic vibrations at Γ and the Born charges, with those charges from Berry phases, and with the electronic permittivity in HSE06", "program": "dft", "known_error": "In our tests of r²SCAN on 200 measured infrared and Raman lines of 41 crystals, half of the frequencies were within 1.6% and nine in ten within 7%, soft ones worst, but no intensity was compared with a measurement; none of those tests was on a magnet."}, "notes": ["In our tests HSE06's electronic permittivity was 5% below the measured one in MnO, and 7 to 25% below PBEsol+U's in four oxides.", "By symmetry, the optical modes are T2g, seen in Raman spectra alone; and T1u, seen in infrared spectra alone.", "Only a few kinds of bond are examined in naming a mode's motion, so it may also stretch others.", "The magnetic order has less symmetry than the atoms, and the modes are averaged over its domains, so any splitting that it causes is left out.", "The lines are at their harmonic, transverse frequencies. Stability away from Γ wasn't calculated. Intensities are areas, averaged over directions and for a mole of the formula as it's written. A relative one has the largest as 100, and is null where symmetry forbids the line. Only the main shares of the kinetic energy are given.", "The remaining notes are on the crystal's structure and ground state.", "In our tests on five chlorides and bromides, the gap in r²SCAN with a U was up to 1.5 eV too narrow. We have tested no fluoride, whose gap may be several eV too narrow.", "r²SCAN+U can choose the wrong magnetic order, or give one to a crystal that really has none."], "caution": "The crystal's structure or ground state is in some doubt; see the notes after the results.", "structure": {"cell": {"a": 4.982}, "sites": [["Co", "4a", 0, 0, 0], ["F", "8c", 0.25, 0.25, 0.25]], "relaxed_in": "r²SCAN+U (U = 2.3 eV on Co)", "starting_structure": "a calculated one from the Materials Cloud three-dimensional crystals database, as copied in the data set Massive Atomic Diversity"}, "values": {"infrared_active_lines": 1, "strongest_line_cm-1": 258, "its_intensity_km_per_mol": 690, "total_intensity_km_per_mol": 690, "highest_polar_longitudinal_frequency_cm-1": 458, "lines": [{"frequency_cm-1": 258, "symmetry": "T1u", "relative_intensity": 100, "raman_active": false, "kinetic_energy": "F 61%, Co 39%", "motion": "stretches Co–F"}, {"frequency_cm-1": 386, "symmetry": "T2g", "relative_intensity": null, "raman_active": true, "kinetic_energy": "F 100%"}]}, "ground_state": {"method": "r²SCAN+U", "program": "dft", "energy_above_hull_meV_per_atom": 36, "magnetic_order": "antiferromagnetic"}, "notes_on_the_results": {"notes": ["The Born charges, as means over directions and each element's atoms, are 2.33 for Co and −1.17 for F. A flat surface's strongest phonon polariton, at which the permittivity is −1, lies at 413 cm⁻¹.", "The remaining notes are on the crystal's structure and ground state.", "The crystal lies 36 meV per atom above another structure of this formula, a measured one (COD 2103614) in space group P4_2/mnm."]}, "run_times": {"this_property": ["r²SCAN+U finite-difference Γ-point phonons with their ground state (12 atoms, 75 k-points, spin-polarised): 2.7 min on 16 vCPUs (AMD EPYC).", "r²SCAN+U single point with Berry-phase polarisation, 3 runs (12 atoms, 5×5×5 k-mesh, spin-polarised): 27 to 77 s each on 4 vCPUs (AMD EPYC), summing to 2.8 min.", "r²SCAN+U single point with Berry-phase polarisation, 2 runs (12 atoms, 5×5×5 k-mesh, spin-polarised): 42 to 69 s each on 16 vCPUs.", "HSE06 single point (12 atoms, 16 k-points, spin-polarised): 24 s on 16 vCPUs (AMD EPYC).", "HSE06 DFPT permittivity and Born charges with their ground state (12 atoms, 16 k-points, spin-polarised): 2.5 min on 16 vCPUs (AMD EPYC).", "Together these used 2.2 vCPU-hours."]}}